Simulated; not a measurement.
{"formula": "BiCuOS", "space_group": "P4/nmm", "property": "band gap", "method": {"name": "HSE06, without phonons or spin–orbit coupling, but for the values that name the coupling", "program": "dft", "known_error": "In our tests on 56 compounds of Tl, Pb or Bi, HSE06 without spin–orbit coupling missed the measured gap by 0.5 eV on average, and was usually too wide."}, "notes": ["HSE06's band edges were sought on its k-mesh, at points where the ground state's bands lie at or near their edges, and where its own levels pointed to a narrower gap. So a place that symmetry doesn't fix is usually taken from those bands, and is only rough.", "The change that spin–orbit coupling makes to the gap is from HSE06 made self-consistent with it.", "In our tests on 16 gaps under 4 eV, HSE06 with the coupling was 0.2 eV narrower than measured on average, and it can be 1 eV narrower in an ionic crystal.", "Coordinates of k are in the reciprocal axes of the conventional cell.", "The remaining notes are on the crystal's structure and ground state.", "The ground state's two gaps alone don't show whether spin–orbit coupling has inverted the bands."], "values": {"band_gap_eV": 1.43, "gap_type": "indirect", "valence_top_at": "near k = (0.16, 0.16, 0)", "conduction_bottom_at": "Z", "least_direct_gap_eV": 1.55, "least_direct_gap_at": "Z", "band_gap_with_spin_orbit_eV": 0.97, "least_direct_gap_with_spin_orbit_eV": 1.07}, "measured": ["Measured: band gap 1.07 eV (powder, infrared diffuse reflectance).", "Measured: band gap 1.07 eV (approximate).", "Measured: band gap 1.1 eV (tetragonal ZrCuSiAs type, powder, 300 K, UV-Vis diffuse reflectance).", "Measured: optical gap 1.1 eV (powder, 298 K, approximate, optical absorption spectroscopy)."], "structure": {"origin_choice": 2, "cell": {"a": 3.858, "c": 8.624}, "sites": [["Bi", "2c", 0.25, 0.25, 0.3525], ["Cu", "2a", 0.75, 0.25, 0], ["O", "2b", 0.75, 0.25, 0.5], ["S", "2c", 0.25, 0.25, 0.8353]], "relaxed_in": "r²SCAN", "starting_structure": "a calculated one, made by putting other elements into a structure from the Materials Project or the Crystallography Open Database and relaxing it with the learned potential PET-OMat"}, "ground_state": {"method": "r²SCAN", "program": "dft", "energy_above_hull_meV_per_atom": 0, "band_gap_eV": 0.76, "band_gap_with_spin_orbit_eV": 0.37, "magnetic_order": "none"}, "run_times": {"this_property": ["HSE06 single point with band energies (8 atoms, 128 k-points, bands at 3 k-points): 23 s on 16 vCPUs (AMD EPYC).", "HSE06+SOC single point with band energies (8 atoms, 128 k-points, bands at 1 k-point): 2.8 min on 16 vCPUs (AMD EPYC).", "Together these used 50 vCPU-minutes."]}}